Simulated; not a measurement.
{"title": "A matched pair for the selective deposition of Mo: MoOF₄, with BuSH as the inhibitor, on Mo(110) and on SiO₂", "precursor": "MoOF₄ [tetrafluorooxomolybdenum]", "inhibitor": "BuSH [butanethiol]", "co-reactant": "H₂ [hydrogen]", "series": ["Selective deposition: each precursor, after BuSH [butanethiol], on two surfaces. The first is bare Mo(110), and the second is amorphous SiO₂ with 4.1 OH per nm²", "Selective deposition: MoOF₄ [tetrafluorooxomolybdenum], after each inhibitor, on two surfaces. The first is bare Mo(110), and the second is amorphous SiO₂ with 4.1 OH per nm²"], "method": "Plane-wave PAW DFT, on periodic slabs. Learned potentials quenched any glass and proposed the poses and paths, and r²SCAN+rVV10 refined the lowest, so it gives the structures, bond lengths and charges. The other functionals' energies are single points on those structures, with hybrids only where the slab has a gap. A lower pose or path may exist, and only a few sorts of first reaction were searched. On a layer those were up to three sorts at what is left of the surface, and one attack on the inhibitor.", "known_errors": "Such calculations failed our test of whether they predict a measured selectivity. A kinetic rule, which we fixed beforehand, turned their energies into a call of growth on one surface, on the other, or with no selectivity. It was right for 22 of 50 published cases (44%), where always saying “no selectivity” is right for 25. Of the 25 selective cases it got 6 and had 3 backwards, and it called 9 of the other 25 selective. Where all the functionals agreed it was right for 19 of 38. On 24 further cases it got 11, as does that same guess. This tests the slabs, the energies and that rule together, and says nothing of any one energy's accuracy. The simpler comparisons of rates that are given here weren't tested themselves, and neither they nor the methods' agreement should be read as a forecast of whether or where a film grows. Each surface is one small, ideal patch, which is taken to stay as it is. A rate is that of the most reactive site that was found, however scarce, so a face with few such sites can seem as reactive as one with many. Steps, grain boundaries, dirt, later reactions, the precursor's decomposition in the gas and the growth of nuclei are left out, so a ratio of first steps' rates isn't a film's selectivity. This method's transition states missed our check against measurements: r²SCAN+rVV10 put 18 of 19, mostly of small molecules on silicon and metals, lower against the gas than experiments do, and was off by 0.38 eV on average (76% of their mean size, or 3.7 decades in a rate at 250 °C), and rev-vdW-DF2 by 0.30 eV (59%). A second check judged r²SCAN+rVV10's mean errors by pass marks that we fixed beforehand. Its measurements are mostly of small molecules, and its desorptions mostly of weakly bound ones, near 200 K. The 55 free-energy barriers to desorption from metals were 22% off, mostly too high, which passes, but is no better than guessing one value for all (rev-vdW-DF2 was 30% off, mostly too low, and misses). Without Au and Ag r²SCAN+rVV10's error is 32%, which would miss. The 31 on bare oxides and graphite were 18% off, which passes (rev-vdW-DF2 was 29% off, and misses). The 20 prefactors of desorption were 1.5 decades off, mostly too high, which only just passes, but is no better than guessing one value for all. The 16 free-energy barriers to a first reaction on metals were 26% off, mostly too low, which misses (rev-vdW-DF2 was 26% off, mostly too low, and misses). The 14 free-energy barriers to a layer's decomposition on metals were 51% off, mostly too high, which misses, and is no better than guessing one value for all (rev-vdW-DF2 was 50% off, and misses). The worst was four times too high, in a perfect layer that left its fragments no free site, and 3 more layers gave no value. The 10 chances that a precursor reacts at a collision were 4.2 decades off, too high in 8, which misses, and is no better than guessing one value for all (rev-vdW-DF2 was 4.0 decades off, too high in 8, and misses). About half of those references are our estimates from the dose that saturates a face, whereas the calculation is for its best site. The 12 chances that H₂ or CH₄ reacts at a collision with a metal were 1.6 decades off, too high in 12, which passes (rev-vdW-DF2 was 1.0 decades off, too high in 10, and passes). The 43 full layers' densities were 27% off, which misses. On metals the outcome was right for 42 of 43 molecules that react on heating, and 18 of 27 that leave whole, which misses. Another 5 of its slowest cases hadn't ended. No rate was checked for a precursor of Mo, Ru or Hf, on a native oxide, or for any precursor on a layer. The SiO₂ slab isn't in its lowest form. The values here count from the slab as it was prepared, unless they say otherwise.", "definitions": "Energies are electronic ones, in eV, with no zero-point term. A binding energy, a top and a reaction energy count from the surface and the molecule apart, and are negative where they lie lower. A reaction's top is its highest saddle, or what stands in for one, and its products may lie higher still. Its barrier is that top above the whole molecule's bound state, as it's given. No barrier was searched between that state and the gas or a path's start, so the desorption barrier is taken as the binding's size. A reaction's values are those of the site where its path was followed, and its product may lie lower at another. A table of the fastest reaction's rates takes each method's own fastest at each temperature. But on a layer each reaction's way in from the gas was followed too, and gives the top where it's the harder step. A layer's loss counts from the intact layer, with any co-reactant apart. It's that of one of the better-held molecules, so a weaker one may go sooner, and the last ones later. A method that has no value for it is given r²SCAN+rVV10's in the fates. Those and the uptakes are a freshly dosed layer's, before any co-reactant. A star marks what is bound to the surface, and ·H a molecule or ligand that has taken up a hydrogen.", "rates": {"about": "Rates are by transition-state theory, from each named method's energies on r²SCAN+rVV10's structures, with a value for each temperature. The spread is the range of the methods' logarithms. rev-vdW-DF2 and optB88-vdW are close kin, so their agreement shows little. Gases are ideal, with their translation, rigid rotation, symmetry number and spin. Calculated vibrations are r²SCAN+rVV10's harmonic ones, of the whole molecule and of the surface's light atoms that it engages. A small imaginary one counts as real, and any under 50 cm⁻¹ is raised to that. Vibrations from the clean face are r²SCAN+rVV10's harmonic ones for the same sort of state without the inhibitor, so they leave out any entropy that crowding takes. Estimated vibrations come from a rule of ours, which turns a gas's rigid motions into soft vibrations and is fitted to calculated ones, so their prefactors are only typical ones. On 919 calculated states, most of them outside that fit, it misses the free energy's thermal part by 12% on average (about 13-fold in a rate at 280 °C), and by far more with bulky ligands, so it's shifted to match a like calculated state where there is one. Every site is taken to cover 0.2 nm², to match the calculated one, to ignore its neighbours and to trap each molecule that strikes it while it's empty. Desorption follows from that by detailed balance. “At once” marks a constant over kT/h, about 10¹³ s⁻¹, where this theory fails and no spread is given. A reaction's rate is how fast an unreacted site is converted for good, if that were its only reaction. A product can fall back until its by-product leaves, or until a further step uses it up, which is assumed to take a second. Only the time that a site spends unreacted is counted, so a rate can exceed that step's. A layer's group that leaves as a molecule counts as lost only once it's in the gas. An H atom that splits off an arriving molecule on a metal is assumed not to return. The rate includes the wait for a molecule, so it can't exceed the collisions, and methods that all reach that limit may still differ on the barrier. Tunnelling, other conformers and a weakly bound molecule's free gliding are left out, so the spread isn't the whole error. These are single steps on an ideal face, and not rates of growth.", "celsius": [250, 400, 550], "pressures_Pa": {"precursor": 10, "inhibitor": 100, "co-reactant": 100}}, "surfaces": {"Mo(110)": {"is": "bare Mo(110)", "work_function_eV": {"r²SCAN+rVV10": 4.74}}, "SiO₂": {"is": "amorphous SiO₂ with 4.1 OH per nm²", "note": "This is one patch of 1.5 nm² of one glass, whose sites differ from each other and from other patches'. It has strained small rings, and hollows about 5 Å deep.", "slab's_band_edges_from_the_vacuum_eV": {"r²SCAN+rVV10": {"highest_filled": -8.15, "lowest_empty": -1.93}, "HSE06-D3(BJ)": {"highest_filled": -9.09, "lowest_empty": -1.75}}}}, "precursor_on_the_clean_surfaces": {"Mo(110)": {"cell": "1.12 nm², 64 atoms before the gas, 3×3 k-points and 570 eV", "whole_molecule": "No adsorbed state in which it stays whole is given.", "fastest_reaction_by_r²SCAN+rVV10_at_400_C": {"equation": "MoOF₄ → MoOF₃* + F*", "doubts": ["Some of these results are doubtful; see the notes after them."], "sort": "scission of its Mo–F bond", "bader_charge_of_the_gas's_atoms_at_its_end_e": -2.09, "reaction_energy_eV": {"r²SCAN+rVV10": -4.78, "rev-vdW-DF2": -4.22, "optB88-vdW": -4.32, "spread": "0.56 eV (12%)"}, "vibrations": "calculated", "notes_on_the_results": {"doubts": ["No barrier was found on the path to its product, so its rate is an upper limit.", "Its reaction energy is that of a lower form of the product, to which no way was calculated."]}}, "other_reactions": [{"equation": "MoOF₄ → MoF₄* + O*", "doubts": ["Some of these results are doubtful; see the notes after them."], "r²SCAN+rVV10": {"reaction_energy_eV": -5.01}, "notes_on_the_results": {"doubts": ["Another proposed path, which might be lower, came to nothing in DFT.", "One of its bonds parts where no saddle was located, so its saddle is that of another stage."]}}], "notes_on_the_results": {"doubts": ["No bound state of the whole molecule was found, as the poses that DFT relaxed reacted."]}}, "SiO₂": {"cell": "1.45 nm², 101 atoms before the gas, 1×1 k-points and 570 eV", "whole_molecule": {"held_by": "1 bond between its Mo and the face's O and 1 hydrogen bond between its F and the face's H", "shortest_distances_Å": {"its Mo to the face's O": 2.35, "its F to the face's H": 1.87}, "its_most_stretched_bond": "Mo–F, by 3%", "bader_charge_of_the_bound_molecule_e": -0.07, "binding_energy_eV": {"r²SCAN+rVV10": -1.06, "rev-vdW-DF2": -0.86, "optB88-vdW": -0.98, "HSE06-D3(BJ)": -0.99, "ωB97M-V": -1.02, "spread": "0.20 eV (19%)"}, "vibrations": "calculated", "desorption": {"log10_prefactor_per_second_at_400_C": 17.1, "log10_rate_constant_per_second": {"r²SCAN+rVV10": [8.1, 10.2, 11.4], "rev-vdW-DF2": [10.1, 11.7, 12.7], "optB88-vdW": [8.9, 10.7, 11.9], "HSE06-D3(BJ)": [8.8, 10.7, 11.8], "ωB97M-V": [8.5, 10.4, 11.6], "spread": [2.0, 1.5, 1.3]}}}, "fastest_reaction_by_r²SCAN+rVV10_at_400_C": {"equation": "O–H* + MoOF₄ → O–MoOF₃* + HF", "sort": "exchange of its F with the face's O–H", "lengths_at_its_top_Å": {"O–H, parting": 1.03, "H–F, forming": 1.41, "Mo–O, forming": 2.06}, "reaction_energy_with_the_by_product_in_the_gas_eV": {"r²SCAN+rVV10": -0.51, "rev-vdW-DF2": -0.34, "optB88-vdW": -0.46, "HSE06-D3(BJ)": -0.55, "ωB97M-V": -0.55, "spread": "0.21 eV (41%)"}, "desorption_barrier_of_the_by_product_eV": {"r²SCAN+rVV10": 0.29, "rev-vdW-DF2": 0.25, "optB88-vdW": 0.25, "HSE06-D3(BJ)": 0.2, "ωB97M-V": 0.18, "spread": "0.11 eV (38%)"}, "vibrations": "calculated", "log10_prefactor_per_second_at_400_C": 12.5}, "other_reactions": [{"equation": "O–H* + MoOF₄ → O–MoF₄(OH)*", "r²SCAN+rVV10": {"reaction_energy_eV": -0.4}, "notes_on_the_results": {"doubts": ["At 400 °C its product mostly falls back."]}}, {"equation": "MoOF₄ → MoOF₃* + F*, opening one of the face's Si–O bonds", "r²SCAN+rVV10": {"reaction_energy_eV": -1.48}, "notes_on_the_results": {"doubts": ["At 400 °C its product mostly falls back."]}}]}}, "inhibitor_on_the_clean_surfaces": {"Mo(110)": {"cell": "1.12 nm², 64 atoms before the gas, 3×3 k-points and 510 eV", "whole_molecule": {"held_by": "2 bonds between its S and the face's Mo", "shortest_distances_Å": {"its S to the face's Mo": 2.42}, "bader_charge_of_the_bound_molecule_e": -0.24, "binding_energy_eV": {"r²SCAN+rVV10": -2.05, "rev-vdW-DF2": -1.85, "optB88-vdW": -1.84, "spread": "0.21 eV (10%)"}, "vibrations": "calculated", "desorption": {"log10_prefactor_per_second_at_400_C": 17.8, "log10_rate_constant_per_second": {"r²SCAN+rVV10": [-0.9, 3.3, 5.9], "rev-vdW-DF2": [1.0, 4.8, 7.1], "optB88-vdW": [4.9, 7.2]}}}, "fastest_reaction_by_r²SCAN+rVV10_at_400_C": {"equation": "BuSH → C₄H₉S* + H*", "sort": "a reaction in which its S–H bond parts", "lengths_at_its_top_Å": {"S–H, parting": 1.41}, "vibrations": "calculated and estimated", "log10_prefactor_per_second_at_400_C": 12.4}, "other_reactions": [{"equation": "BuSH → SBu* + H*, by S–H scission"}, {"equation": "BuSH → C₄H₉S* + H*, by C–H scission"}]}, "SiO₂": {"cell": "1.45 nm², 101 atoms before the gas, 1×1 k-points and 540 eV", "whole_molecule": {"held_by": "2 hydrogen bonds between its S and the face's H", "shortest_distances_Å": {"its S to the face's H": 2.17}, "bader_charge_of_the_bound_molecule_e": 0.09, "binding_energy_eV": {"r²SCAN+rVV10": -0.94, "rev-vdW-DF2": -0.9, "optB88-vdW": -1.14, "HSE06-D3(BJ)": -1.03, "ωB97M-V": -0.94, "spread": "0.24 eV (26%)"}, "vibrations": "calculated", "desorption": {"log10_prefactor_per_second_at_400_C": 17.2, "log10_rate_constant_per_second": {"r²SCAN+rVV10": [9.5, 11.2, 12.3], "rev-vdW-DF2": [9.9, 11.6, 12.6], "optB88-vdW": [7.5, 9.7, 11.1], "HSE06-D3(BJ)": [8.6, 10.6, 11.8], "ωB97M-V": [9.5, 11.3, 12.3], "spread": [2.4, 1.9, 1.5]}}}, "fastest_reaction_by_r²SCAN+rVV10_at_400_C": {"equation": "OH* + BuSH → SBu* + H₂O", "sort": "condensation of its S–H with the face's O–H group", "lengths_at_its_top_Å": {"S–H, parting": 1.68, "Si–O, parting": 1.74, "H–O, forming": 1.16, "Si–S, forming": 2.47}, "desorption_barrier_of_the_by_product_eV": {"r²SCAN+rVV10": 0.2, "rev-vdW-DF2": 0.06, "optB88-vdW": 0.13, "HSE06-D3(BJ)": 0.06, "ωB97M-V": 0.17, "spread": "0.14 eV (70%)"}, "vibrations": "calculated", "log10_prefactor_per_second_at_400_C": 11.9}, "other_reactions": [{"equation": "BuSH → SBu* + H*, by S–H scission, opening one of the face's Si–O bonds", "notes_on_the_results": {"doubts": ["At 400 °C its product mostly falls back.", "A path with a saddle 0.12 eV lower was passed over, for its poorer product or its other stages."]}}]}}, "inhibitor_layers": {"Mo(110)": {"form": "a layer of C₄H₉S from BuSH, held by S–Mo bonds (BuSH → C₄H₉S* + ½ H₂)", "molecules_in_the_cell": 9, "molecules_per_nm2": 5.9, "height_Å": 7.8, "bonds_to_the_face": {"S–Mo": {"for_each_molecule": 3.0, "mean_Å": 2.52}}, "share_of_the_face_hidden_from_above": 1.0, "widest_opening_from_above_Å": 0.0, "widest_opening_with_one_missing_Å": 0.5, "energy_of_adding_the_first_eV": {"r²SCAN+rVV10": -3.02, "rev-vdW-DF2": -2.81, "optB88-vdW": -2.8, "spread": "0.22 eV (7%)"}, "loss_by_heat": {"equation": "C₄H₉S* → C₄H₉* + S*", "doubts": ["Some of these results are doubtful; see the notes after them."], "reaction_energy_eV": {"r²SCAN+rVV10": -0.21, "rev-vdW-DF2": -0.24, "optB88-vdW": -0.14, "spread": "0.10 eV (48%)"}, "vibrations": "calculated and estimated", "notes_on_the_results": {"doubts": ["By r²SCAN+rVV10 at 400 °C its product mostly falls back, so its rate of crossing is an upper limit on its decomposing by this path.", "In C₄H₉S* → C₄H₉* + S* nothing was followed to the gas. Its products were reached by no joined path, and may still lie far above their lowest places. So the molecule may decompose nearly as fast as it crosses that top.", "Its reaction energy is that of a lower form of the product, to which no way was calculated.", "The layer is crowded, in that its weakest molecule gains 0.7 eV less than a lone one in r²SCAN+rVV10. Any one molecule's loss can relieve that, so a fast loss may only thin the layer."]}}, "loss_by_H₂": {"equation": "C₄H₉S* + H₂ → BuSH + H*", "doubts": ["Some of these results are doubtful; see the notes after them."], "reaction_energy_with_the_by_product_in_the_gas_eV": {"r²SCAN+rVV10": 1.88, "rev-vdW-DF2": 1.78, "optB88-vdW": 2.0, "spread": "0.22 eV (12%)"}, "vibrations": "calculated", "log10_rate_per_molecule_per_second": {"r²SCAN+rVV10": [-10.2, -4.6, -2.1], "rev-vdW-DF2": [-7.8, -3.8, -1.6], "optB88-vdW": [-9.7, -5.4, -2.9], "spread": [2.4, 1.6, 1.3]}, "notes_on_the_results": {"doubts": ["Its saddle is that of one stage of the reaction, and wasn't joined to the reactants and the product, so a higher one may lie on the way.", "The saddle relaxes back to a split H₂, whose energy is known only in r²SCAN+rVV10. The other methods' rates shift that by their median difference in 35 like losses on this face.", "This is of H₂'s binding. No bound state of the whole molecule was found.", "The layer is crowded, in that its weakest molecule gains 0.7 eV less than a lone one in r²SCAN+rVV10. Any one molecule's loss can relieve that, so a fast loss may only thin the layer."]}}}, "SiO₂": {"form": "a layer of C₄H₉S from BuSH, held by S–Si bonds, in place of some of the face's OH (BuSH + OH* → C₄H₉S* + H₂O)", "molecules_in_the_cell": 5, "molecules_per_nm2": 3.4, "height_Å": 3.5, "bonds_to_the_face": {"S–Si": {"for_each_molecule": 1.0, "mean_Å": 2.11}}, "share_of_the_face_hidden_from_above": 0.94, "widest_opening_from_above_Å": 1.6, "widest_opening_with_one_missing_Å": 2.4, "face's_protons_left_in_the_cell": {"O–H": 1}, "energy_of_adding_the_first_eV": {"r²SCAN+rVV10": 0.24, "rev-vdW-DF2": 0.19, "optB88-vdW": 0.06, "HSE06-D3(BJ)": 0.06, "ωB97M-V": 0.2, "spread": "0.18 eV (75%)"}, "notes_on_the_results": {"doubts": ["By r²SCAN+rVV10 this form wouldn't be taken up in 100 s at 100 Pa and then stay for a second, between 100 and 300 °C, so the layer may not form.", "At 200 °C, with the inhibitor at 100 Pa and what it gives off at 0.1 Pa, this layer's free energy is about 1.7 eV a cell above that of the clean face, by r²SCAN+rVV10 and a lone molecule's thermal terms. So it would fill only with more of the inhibitor, or less of that gas."]}}}, "precursor_on_a_full_layer": {"Mo(110)": {"note": "These take the layer as given, though r²SCAN+rVV10 doesn't show it to stay at 250 or 400 or 550 °C.", "cell": "1.54 nm², with 214 atoms in the slab and its layer, 2×2 k-points and a cutoff of 570 eV", "doubts": ["Some of these results are doubtful; see the notes after them."], "not_searched": ["The products of scission of its Mo–O bond didn't keep their bonds as DFT relaxed them."], "whole_molecule": {"held_by": "the charge that it has traded with the surface, with no bond or hydrogen bond, going by distances", "shortest_distances_Å": {"its Mo to an inhibitor's H": 2.66}, "bader_charge_of_the_bound_molecule_e": -0.63, "binding_energy_eV": {"r²SCAN+rVV10": -1.28, "rev-vdW-DF2": -1.04, "optB88-vdW": -1.19, "spread": "0.24 eV (19%)"}, "vibrations": "estimated", "desorption": {"log10_prefactor_per_second_at_400_C": 15.9, "log10_rate_constant_per_second": {"r²SCAN+rVV10": [4.9, 7.4, 8.9], "rev-vdW-DF2": [7.3, 9.2, 10.4], "optB88-vdW": [5.8, 8.1, 9.5], "spread": [2.4, 1.8, 1.5]}}}, "notes_on_the_results": {"doubts": ["The whole precursor also has a lower state between the inhibitors. In r²SCAN+rVV10 it lies at -1.70 eV from the gas, and a held structure on that way in at +0.13. The rates don't wait in it, and so may be too high where it's cool.", "The bound precursor is partly or wholly an ion, with no bond to the face or the layer. Such ions repel, so this binding holds only for about one to a cell, and doesn't show that they would fill the sites. No hybrid checked that transfer of charge, which semilocal functionals tend to overstate."]}}, "SiO₂": "It wasn't calculated, since this layer isn't shown to stay at any of these temperatures, by any of the methods."}, "precursor_on_a_layer_with_one_molecule_missing": {"Mo(110)": {"note": "These take the layer as given, though r²SCAN+rVV10 doesn't show it to stay at 250 or 400 or 550 °C.", "cell": "1.54 nm², with 200 atoms in the slab and its layer, 2×2 k-points and a cutoff of 570 eV", "doubts": ["Some of these results are doubtful; see the notes after them."], "whole_molecule": {"held_by": "the charge that it has traded with the surface, with no bond or hydrogen bond, going by distances", "shortest_distances_Å": {"its F to an inhibitor's H": 2.19}, "height_of_its_Mo_above_the_undisturbed_layer's_highest_heavy_atom_Å": 0.7, "bader_charge_of_the_bound_molecule_e": -0.79, "binding_energy_eV": {"r²SCAN+rVV10": -1.68, "rev-vdW-DF2": -1.23, "optB88-vdW": -1.43, "spread": "0.45 eV (27%)"}, "vibrations": "estimated", "desorption": {"log10_prefactor_per_second_at_400_C": 15.9, "log10_rate_constant_per_second": {"r²SCAN+rVV10": [4.4, 6.5], "rev-vdW-DF2": [5.5, 7.8, 9.3], "optB88-vdW": [3.5, 6.3, 8.0]}}}, "notes_on_the_results": {"doubts": ["The bound precursor is partly or wholly an ion, with no bond to the face or the layer. Such ions repel, so this binding holds only for about one to a cell, and doesn't show that they would fill the sites. No hybrid checked that transfer of charge, which semilocal functionals tend to overstate."]}}, "SiO₂": "It wasn't calculated, since this layer isn't shown to stay at any of these temperatures, by any of the methods."}, "comparison": {"about": "These are calculated steps on ideal slabs, and no forecast of whether or where a film grows, even where the methods agree. A rule that we built on such steps called 22 of 50 published cases of selective deposition rightly (44%), where always saying “no selectivity” gets 25. What follows comes from the same states as the rates above. The precursor's uptake is how often an empty site gains it for at least a second. Where the bound molecule stays that long, every collision is assumed to count, less any that a calculated saddle before that state turns back. Otherwise it's the collisions times the chance of its likeliest reaction that leaves its central atom there. It has a range where a product can fall back or carry that atom off, or where the whole molecule, if it ignored its neighbours, would fill most sites but leaves within a second, as the further step that uses that state up takes a second or no time. Where r²SCAN+rVV10 has a by-product leave within that second, its calculated exit is the further step, and gives no range. By our own criterion the inhibitor stays where a lone molecule takes the layer's form within 100 s at 100 Pa, and then can't return to the gas within a second. A form that loses an H to a metal, or an acidic one to a bare metallic nitride's N or a metal's adsorbed O (whose hop to the metal is assumed), stays instead unless it's over 0.2 eV uphill in free energy, with that H adsorbed or gone as H₂ at 0.1 Pa, and always where we lack the H's energy. The layer is then taken to be complete, unless heat removes one of its molecules, or takes one over the top of a scission on a metal (other than a β hydrogen's), within a second, which may only thin it, and the precursor then has no rate. Nor has it where a form that wouldn't last crosses such a top, or loses one of two fragments other than H, sooner than it returns to the gas. Otherwise, where no form stays the surface is taken to be clean, though a few molecules may still break there, and where only another form does, whose layer wasn't calculated, the precursor has no rate. A layer is full by our own cut-off on what a further molecule gains, and a missing molecule's site is as it was before the inhibitor came. Further bonds, cross-links and reactions of a molecule's leftover ligands are left out, and only a few sorts of loss were searched. A form that has given off a by-product is assumed not to return, though on a hydroxylated oxide it might, by taking a neighbouring OH's proton.", "the_inhibitor's_fate": {"Mo(110)": {"r²SCAN+rVV10": ["thins or decomposes", "thins or decomposes", "thins or decomposes"], "rev-vdW-DF2": ["thins or decomposes", "thins or decomposes", "thins or decomposes"], "optB88-vdW": ["thins or decomposes", "thins or decomposes", "thins or decomposes"]}, "SiO₂": {"r²SCAN+rVV10": ["reacts too slowly to stay", "reacts too slowly to stay", "reacts too slowly to stay"], "rev-vdW-DF2": ["reacts too slowly to stay", "reacts too slowly to stay", "reacts too slowly to stay"], "optB88-vdW": ["reacts too slowly to stay", "reacts too slowly to stay", "reacts too slowly to stay"], "HSE06-D3(BJ)": ["reacts too slowly to stay", "reacts too slowly to stay", "reacts too slowly to stay"], "ωB97M-V": ["reacts too slowly to stay", "reacts too slowly to stay", "reacts too slowly to stay"]}}, "log10_of_the_precursor's_uptake_on_Mo(110)_over_that_on_SiO₂": {"without the inhibitor": {"r²SCAN+rVV10": [0.0], "rev-vdW-DF2": [0.7, 1.5, 2.1], "optB88-vdW": [0.1, 0.8, 1.5]}}, "at_400_C": {"without the inhibitor": "By r²SCAN+rVV10, on Mo(110) the precursor is taken up by reacting (MoOF₄ → MoOF₃* + F*), at about 10^4 s⁻¹. On Mo(110) DFT didn't search for a barrier on the way to that path's start, so the rate may be too high. On SiO₂ the precursor is taken up by reacting (O–H* + MoOF₄ → O–MoOF₃* + HF), at about 10^4 s⁻¹. Its calculated uptake is within tenfold on the two by r²SCAN+rVV10 and optB88-vdW, but at least tenfold faster on Mo(110) by rev-vdW-DF2. It's over 1 s⁻¹ on both by all 3 methods."}}, "run_times": {"about": "Measured hours of all the calculations that this pair draws on, most of which other records share. A card is a GPU.", "programs": ["dft", "dft", "PET-MAD-S 1.6.0", "dft-python", "simple-dftd3 1.7"], "r²SCAN+rVV10": {"core_hours": 3208.77}, "rev-vdW-DF2": {"core_hours": 309.04}, "optB88-vdW": {"core_hours": 295.85}, "HSE06-D3(BJ)": {"core_hours": 0.29, "card_hours": 0.14}, "ωB97M-V": {"core_hours": 0.83, "card_hours": 0.25}, "searches, and other runs": {"core_hours": 866.66, "card_hours": 0.31}}}